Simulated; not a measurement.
{"formula": "Rb2GeSi3O9", "space_group": "P6_3/m", "property": "relaxed structure and formation energy", "method": {"name": "r²SCAN", "program": "dft", "known_error": "On oxides and halides in our tests, it missed measured formation enthalpies by 0.07 eV per atom and volumes by 1% on average. Its competing phases and elements may have used any of our builds. Put on one zero, their energies agreed within 0.13 meV per atom in nine of ten, but about one magnetic run in fifty ended in another state."}, "notes": ["A learned potential took the relaxation's first steps, and DFT finished it. No distortion of lower symmetry was looked for, except any that an order of spins or orbitals brings, so the crystal may be unstable against one.", "The hull is built from a list of measured and predicted phases of these elements, in the same method. Most of those were relaxed by a learned potential and then loosely by DFT, which in a few left the potential's cell as it was.", "A label such as O1 counts that element's sites, in the structure's order.", "Our list of phases has no other structure of this formula, so none was compared.", "The gap in r²SCAN is typically 20 to 30% too narrow, by our tests."], "structure": {"cell": {"a": 6.828, "c": 9.753}, "sites": [["Rb", "4f", "1/3", "2/3", 0.0595], ["Ge", "2b", 0, 0, 0], ["Si", "6h", 0.3728, 0.1392, 0.25], ["O", "6h", 0.4988, 0.4175, 0.25], ["O", "12i", 0.034, 0.7919, 0.6092]], "relaxed_in": "r²SCAN", "before_relaxation": {"source": "a calculated one from the Materials Cloud three-dimensional crystals database, as copied in the data set Massive Atomic Diversity", "space_group": "P6_3/m", "cell": {"a": 6.825, "c": 9.791}, "sites": [["Rb", "4f", "1/3", "2/3", 0.0583], ["Ge", "2b", 0, 0, 0], ["Si", "6h", 0.372, 0.1376, 0.25], ["O", "6h", 0.4963, 0.4172, 0.25], ["O", "12i", 0.0301, 0.7881, 0.6086]]}}, "values": {"formation_energy_eV_per_atom": -2.65, "energy_above_hull_meV_per_atom": 0, "cohesive_energy_eV_per_atom": 5.65, "band_gap_eV": 5.16, "gap_is_direct": false, "least_direct_gap_eV": 5.49, "density_g_per_cm3": 3.98, "volume_Å3_per_atom": 13.12, "magnetic_order": "none", "dimensions_of_bonding": 3, "is_polar": false, "nearest_neighbours_Å": {"Si–O": 1.6, "Ge–O": 1.88, "Rb–O": 2.91}, "neighbours": {"Rb": "12 O at 2.91 to 3.38 Å", "Ge": "6 O at 1.88 Å [GeO₆ octahedron]", "Si": "4 O (2 at 1.60, 1 at 1.65 and 1 at 1.67 Å) [SiO₄ tetrahedron, angles 104 to 118°]", "O1": "2 Si at 1.65 and 1.67 Å (135° apart) and 4 Rb (2 at 3.09 and 2 at 3.38 Å)", "O2": "1 Si at 1.60 Å, 1 Ge at 1.88 Å (Si–O–Ge 143°) and 2 Rb at 2.91 and 3.06 Å"}, "shortest_distances_of_other_pairs_Å": {"Si–Si": 3.06, "Ge–Si": 3.3, "Rb–Si": 3.5, "Rb–Rb": 3.72, "Rb–Ge": 3.98}, "lowest_mixture_of_other_formulas": [{"formula": "Rb2GeSi6O15", "space_group": "Cc", "share_of_atoms": 0.533, "formation_energy_eV_per_atom": -2.796, "structure_is_by_analogy": true}, {"formula": "Rb2Si2O5", "space_group": "P2_1/c", "share_of_atoms": 0.3, "formation_energy_eV_per_atom": -2.729, "structure_is_by_analogy": true}, {"formula": "Rb2Ge4O9", "space_group": "P-3c1", "share_of_atoms": 0.167, "formation_energy_eV_per_atom": -1.915, "structure_is_from": "the Materials Project"}], "energy_above_that_mixture_meV_per_atom": -21}, "notes_on_the_results": {"notes": ["Through its 6 O, Ge shares corners with 6 Si. Through its 4 O, Si shares corners with 2 Ge and 2 Si (Si–O–Si 135°). That count leaves out Rb.", "The formation energy is relative to bcc Rb, diamond Ge, diamond Si and O₂ molecules.", "The relaxed crystal is itself among the listed phases, one built by analogy with a form of Rb₂SnSi₃O₉.", "No moments survive from a start with parallel spins.", "The band gap is indirect, from M to Γ. The least direct gap lies at Γ."]}, "run_times": {"relaxation_and_ground_state": ["The learned potential PET-MAD, first guess at the structure, which DFT may not use (30 atoms): 20 s on 4 vCPUs (AMD EPYC).", "r²SCAN single point, 2 runs (30 atoms): 9 s (48 k-points, spin-polarised) and 10 s (144 k-points) on 16 vCPUs (AMD EPYC).", "r²SCAN relaxation (30 atoms, 48 k-points, 5 steps): 8 s on 16 vCPUs (AMD EPYC).", "r²SCAN single point with band energies, 2 runs (30 atoms, 48 k-points): 10 s (bands at 38 k-points) and 11 s (bands at 10 k-points) on 16 vCPUs (AMD EPYC).", "Together these used 14 vCPU-minutes."]}}